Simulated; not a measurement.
{"formula": "ZrN", "space_group": "Fm-3m", "property": "the elastic constants, and the bulk, shear and Young's moduli, in a hybrid", "method": {"name": "small strains in a hybrid, starting from the crystal as relaxed in PBE0", "program": "dft", "run_in": "PBE0", "as_run": ["The DFT code strained the relaxed crystal in PBE0. Its stresses are corrected for a coarse k-mesh by runs of r²SCAN. r²SCAN has next to no gap there, so that correction is rough. With unscreened exchange a metal's shear constants may be further off."], "in_general": "The crystal is strained slightly along each independent direction, in the hybrid that relaxed it and its own magnetic order. Each cell's atoms are relaxed on a coarse k-mesh, and r²SCAN's change of stress on a fine one corrects for that, except in a magnetic or correlated insulator, or where a strain nearly closes r²SCAN's gap. The moduli are Hill's means at 0 K. The DFT code relaxes the crystal and each strained cell's atoms, and gives the stresses. Our own scripts combine them and fit the constants."}, "caution": "Some of these results are doubtful; see the notes after them.", "values": {"bulk_modulus_in_GPa": 276, "shear_modulus_in_GPa": 165, "Young's_modulus_in_GPa": 412}, "structure": {"cell": {"a": 4.562}, "sites": [["Zr", "4a", 0, 0, 0], ["N", "4b", 0.5, 0.5, 0.5]], "relaxed_in": "PBE0", "starting_structure": "a measured one from the Crystallography Open Database"}, "notes_on_the_results": {"notes": ["The DFT code strained the relaxed crystal in PBE0. Its stresses are corrected for a coarse k-mesh by runs of r²SCAN. r²SCAN has next to no gap there, so that correction is rough. With unscreened exchange a metal's shear constants may be further off.", "Elastic constants in GPa (atoms relaxed under strains of about 2%): C₁₁ = 587, C₁₂ = 121, C₄₄ = 130.", "A polycrystal, by Hill's mean: bulk modulus 276 GPa, shear modulus 165 GPa, Young's modulus 412 GPa, Poisson's ratio 0.25.", "With 2,744 k-points on the coarse mesh in place of 1,728, the bulk and shear moduli are 276 and 156 GPa, and single strains' stiffnesses move by up to 8%.", "Held at the hybrid's lattice and not its own, and with its atoms relaxed, r²SCAN gives a bulk modulus of 282 GPa and a shear modulus of 163 GPa."], "on_the_method": {"caveats": ["With 2,744 k-points on the coarse mesh in place of 1,728, the bulk and shear moduli are 276 and 156 GPa, and single strains' stiffnesses move by up to 8%."]}}, "run_times": {"this_calculation": ["r²SCAN relaxation in a fixed cell for the elastic constants (2 atoms, 25×25×25 k-mesh, 1 step): 12 s on 4 vCPUs (Intel Xeon).", "r²SCAN relaxation in a fixed cell for the elastic constants, 2 runs (2 atoms, 25×25×25 k-mesh, 1 step): 5 to 7 s each on 16 vCPUs (AMD EPYC).", "PBE0 relaxation in a fixed cell for the elastic constants, 2 runs (2 atoms, 12×12×12 k-mesh, 1 step): 44 to 59 s each on 16 vCPUs.", "r²SCAN single point for the elastic constants, 6 runs (2 atoms): from 3 s (14×14×14 k-mesh) to 24 s (25×25×25 k-mesh) on 4 vCPUs (AMD EPYC), summing to 63 s.", "PBE0 single point for the elastic constants, 2 runs (2 atoms, 14×14×14 k-mesh): 1.9 min each on 16 vCPUs (AMD EPYC).", "Together these used 98 vCPU-minutes."]}}